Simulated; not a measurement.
{"formula": "ScZrSe3", "space_group": "C2/m", "property": "electric field gradients and quadrupole couplings", "method": {"name": "r²SCAN", "program": "dft", "known_error": "In our tests on 74 crystals, 83 quadrupole couplings of various elements lay typically 10% from the measured ones, and within 25% four times in five, though small ones can be far off."}, "notes": ["The gradients are for atoms at rest. Vzz is the tensor's principal value of largest size. A coupling is the size of eQVzz/h, for the isotope's tabulated quadrupole moment Q (Stone, IAEA, INDC(NDS)-0833, 2021). A site's number counts its element's sites in the structure's order."], "caution": "Some of these results are doubtful; see the notes after them.", "structure": {"cell": {"a": 6.598, "b": 11.564, "c": 6.606, "beta": 109.55}, "sites": [["Sc", "4g", 0, 0.1651, 0], ["Zr", "4h", 0, 0.3412, 0.5], ["Se", "4i", 0.2465, 0, 0.2463], ["Se", "8j", 0.2486, 0.1682, 0.7488]], "relaxed_in": "r²SCAN", "starting_structure": "a calculated one from the Alexandria database"}, "values": {"sites": {"Sc": {"Vzz_1e21_V_per_m2": 1.04, "asymmetry": 0.76, "Vzz_axis": "towards a neighbouring Se", "isotope": "45Sc", "quadrupole_coupling_size_MHz": 5.52, "highest_NQR_line_MHz": 1.11}, "Zr": {"Vzz_1e21_V_per_m2": 3.03, "asymmetry": 0.28, "isotope": "91Zr", "quadrupole_coupling_size_MHz": 12.9, "highest_NQR_line_MHz": 3.81}, "Se1": {"Vzz_1e21_V_per_m2": -6.33, "asymmetry": 0.12}, "Se2": {"Vzz_1e21_V_per_m2": -2.46, "asymmetry": 0.65}}}, "ground_state": {"method": "r²SCAN", "program": "dft", "energy_above_hull_meV_per_atom": 51, "magnetic_order": "none"}, "notes_on_the_results": {"notes": ["At Zr, Se1 and Se2, a coarser mesh of k-points may change the gradient by up to a quarter, or by 0.04 × 10²¹ V/m² where it is small."]}, "run_times": {"this_property": ["r²SCAN single point with electric field gradients, 2 runs (10 atoms): 40 s (840 k-points) and 67 s (1,617 k-points) on 16 vCPUs (Intel Xeon)."]}}